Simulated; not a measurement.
{"formula": "ReB2", "space_group": "P6_3/mmc", "property": "the elastic constants, and the bulk, shear and Young's moduli", "method": {"name": "small strains, starting from the crystal as relaxed in revPBE", "program": "our DFT code", "run_in": "revPBE", "as_run": ["Our DFT code strained the relaxed crystal, in revPBE."], "in_general": "The cell is strained slightly along each independent direction, its atoms are relaxed, and the elastic constants are read from the stresses, in the ground state's own method and magnetic order. The moduli are Hill's means for a dense polycrystal at 0 K. They say how a perfect crystal gives at first, and nothing of when it yields or breaks. Our DFT code, VASP or ABINIT gives the forces and stresses, and our own scripts fit the constants to them. Outside our DFT code they also relax the atoms, and they correct VASP's stress for its cutoff."}, "notes": ["Our DFT code strained the relaxed crystal, in revPBE."], "structure": {"cell": {"a": 2.921, "c": 7.513}, "sites": [["Re", "2c", "1/3", "2/3", 0.25], ["B", "4f", "1/3", "2/3", 0.5478]], "relaxed_in": "revPBE", "starting_structure": "a measured one from the Crystallography Open Database"}, "values": {"bulk_modulus_in_GPa": 332, "shear_modulus_in_GPa": 268, "Young's_modulus_in_GPa": 634}, "notes_on_the_results": {"notes": ["Elastic constants in GPa (atoms relaxed under strains of about 2%, x along a and y in the plane of a and b): C₁₁ = 624, C₁₂ = 153, C₁₃ = 120, C₃₃ = 999, C₄₄ = 257.", "A polycrystal, by Hill's mean: bulk modulus 332 GPa, shear modulus 268 GPa, Young's modulus 634 GPa, Poisson's ratio 0.18."]}, "run_times": {"this_calculation": ["Our DFT code, revPBE relaxation in a fixed cell for the elastic constants, 4 runs (6 atoms, 4,761 k-points): from 3 s (3 steps) to 27 s (4 steps) on 16 vCPUs (AMD EPYC), summing to 48 s."]}}